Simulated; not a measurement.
{"material": "amorphous SiO₂/largely crystalline HfO₂ with an oxide layer of 50% Dy and 50% La, at 3.6×10¹⁴ cations/cm²", "family": "thinner and thicker dipole layers between amorphous silica and largely crystalline hafnia", "design": {"dopant": "La", "codopant": "Dy", "share": 50, "cations": 4}, "added_cations_1e14_per_cm2": {"Dy": 1.81, "La": 1.81}, "method": "Learned potentials made this structure. NEP89 quenched the two films, and PET-MAD relaxed them, and then, with every mass set to 25 u, melted the middle of the stack at 5000 K, held it at 3200 K for 4.5 ps, cooled it to 1400 K in 9 ps and then to 100 K, and relaxed it. r²SCAN in our DFT code at 500 eV (PAW, Γ point, dipole correction) then relaxed it for up to 12 steps, towards 0.12 eV/Å. Atoms tagged 0 stayed where the potentials put them, and those tagged 2 moved as one body. The undoped stacks' and crystalline oxides' values were calculated beforehand in our DFT code, with the same PAW files. A threshold shift is the vacuum step of a blank, which is the same stack with a layer of HfO₂, less this stack's. The learned potential is poor for open 4f shells, so it melted Y in place of Dy, and only the DFT relaxation tells the two apart. There Dy is trivalent, with its 4f electrons held in the core, so their levels are left out of the gap. The blank's layer has as many cations as this one. What HSE06 adds to the blank is taken from a blank with eight. No cell was tested for whether bonds still join the silica to the hafnia.", "check_against_measurements": "At this dose the method failed its check. With La, Al and Y, mean shifts from the blank were 0.165 V off, where predicting no shift gives 0.166, though the three came out in the measured order. From the stack with no layer, which wasn't the check's zero, they were 0.05 V off. The measured values were interpolated or scaled from other doses, and the other elements and quantities are unchecked at this one. Measured with Dy alone, in other stacks: about −0.25 V from a 1 nm cap, of which an unknown share reached the interface (Van Elshocht et al., Journal of Vacuum Science and Technology B 27, 209, 2009). Measured with La alone, in other stacks: −55 mV for each 10¹⁴/cm² (Suarez-Segovia et al., IEEE Electron Device Letters), and −0.35 V from a cap of unknown dose (Sato et al., VLSI Symposium 2008).", "limits": "There is no silicon channel, gate metal or fixed charge, and the layer was put at the interface by hand. The potentials have no explicit long-range electrostatics. PET-MAD's energies favour large dipoles more than r²SCAN's do, so it probably exaggerates differences between layers. The slab's free faces can set its gap. The melt's height is fixed by an assumed volume for each oxide, which the added thickness mostly repeats.", "note": "This is one small glass. Its step scatters from glass to glass by 0.6 to 1.2 V, depending on the layer, so only the mean of many is a prediction. A state's shares are as our DFT code divides it among the atoms, and another division would give other shares.", "caution": "Some of these results are doubtful; see the notes after them.", "zero_of_the_shifts": "The blank only adds HfO₂ to HfO₂, which should shift nothing, yet its vacuum step lies 0.21 ± 0.05 V from that of the stack with no layer, for an unknown cause. So the zero of these shifts is unsure by about that much, and those from the blank were mostly more negative than the measured ones.", "threshold_shift_of_all_cells_V": {"mean": -0.312, "standard_error": 0.072, "cells": 128, "mean_from_the_stack_with_no_layer": -0.099}, "r2SCAN": {"vacuum_step_hafnia_less_silica_eV": -1.278, "slab_gap_eV": 4.249, "highest_filled_state_shares": {"O": 0.95, "Si": 0.0, "Hf": 0.04, "La": 0.0, "Dy": 0.0}, "lowest_empty_state_shares": {"O": 0.46, "Si": 0.01, "Hf": 0.52, "La": 0.01, "Dy": 0.0}, "threshold_shift_V": -0.601, "largest_force_left_eV_per_angstrom": 0.098, "dopants": {"Dy": {"effective_coordination_number": 5.44, "oxygen_bond_angstrom": 2.273, "share_of_its_oxygens_on_Si": 0.6, "share_of_its_oxygens_on_Hf": 0.5}, "La": {"effective_coordination_number": 4.81, "oxygen_bond_angstrom": 2.407, "share_of_its_oxygens_on_Si": 0.33, "share_of_its_oxygens_on_Hf": 0.56}}, "Si_O_Si_bridges": 43, "oxygens_on_one_Si": 10, "O_O_bonds": 0}, "structure_from_the_learned_potentials": {"cell_angstrom": [10.5, 10.5, 28.0], "elements": "O Si Si O O Si Si O O Si O O O O O O Si Si O O O O O Si O O O O O Si O O Si Si Si O O O O O Si O Si O O Si O Si O O O O O O Si Si Si O Si O Si O O O O O Si Si Si O O O O O Hf O O O O O Hf O Hf O Hf O O O O Hf O O O O O Hf O Hf Hf O Hf O O Hf Hf O O O O Hf O O Hf O O Hf Hf O Hf Hf O Hf Hf O O O Hf O O O O Hf O Hf O O Hf Hf O O O O O O La O O Dy O Dy O La O O", "tags": "1000100101101101111100110000111110100111001011001001100111001011001001112222122121212212112222211222212112121122122112121111112121122112221111111111111111", "positions_angstrom": [[1.091, 3.575, 10.818], [0.858, 0.258, 6.701], [0.683, 7.931, 6.353], [0.767, 7.976, 7.983], [10.08, 3.32, 12.971], [5.648, 7.048, 6.607], [1.409, 3.101, 6.766], [4.502, 5.677, 12.49], [6.904, 7.275, 5.555], [1.806, 1.534, 15.608], [1.07, 0.595, 11.625], [8.52, 2.298, 8.228], [2.538, 1.054, 17.009], [7.126, 1.921, 13.13], [2.857, 6.079, 8.073], [3.521, 10.403, 12.356], [2.874, 6.32, 12.447], [7.45, 1.039, 11.844], [10.018, 9.62, 13.02], [2.234, 9.312, 10.134], [10.346, 3.455, 6.508], [1.143, 9.414, 5.819], [2.634, 2.625, 14.769], [10.201, 10.284, 11.552], [4.306, 6.373, 5.952], [8.108, 4.556, 7.007], [7.948, 8.412, 7.64], [8.141, 2.042, 5.755], [8.198, 7.846, 11.215], [7.836, 2.749, 9.636], [9.72, 5.56, 11.516], [2.525, 6.339, 10.825], [5.513, 6.257, 11.354], [8.178, 8.204, 6.019], [6.848, 8.774, 11.145], [1.36, 10.481, 8.224], [1.685, 6.778, 5.825], [2.935, 1.553, 10.292], [6.485, 9.292, 9.658], [2.94, 7.77, 13.121], [8.206, 0.493, 6.309], [6.148, 6.028, 7.756], [10.167, 3.93, 11.518], [6.993, 0.261, 7.404], [1.977, 5.304, 13.248], [2.546, 0.147, 11.095], [1.627, 2.932, 8.353], [8.802, 3.104, 6.832], [10.185, 9.367, 10.159], [5.395, 8.51, 7.337], [6.852, 3.969, 9.258], [9.008, 3.346, 10.542], [4.887, 6.15, 9.889], [9.749, 0.4, 6.823], [2.838, 5.842, 6.479], [2.234, 2.952, 9.852], [8.405, 6.249, 10.892], [7.004, 5.619, 11.584], [6.639, 9.308, 8.072], [1.596, 1.596, 6.133], [10.237, 10.01, 14.589], [2.412, 4.269, 6.193], [5.676, 7.827, 11.742], [6.907, 1.698, 10.446], [9.667, 7.594, 5.83], [8.064, 9.692, 5.314], [3.352, 5.674, 9.585], [0.899, 9.18, 9.074], [7.376, 5.182, 8.324], [8.343, 6.068, 9.281], [9.002, 0.831, 11.451], [3.409, 4.072, 9.768], [4.457, 6.423, 20.875], [4.127, 8.173, 22.686], [2.978, 9.923, 22.26], [6.936, 4.673, 22.639], [3.649, 6.711, 17.961], [9.38, 8.176, 22.683], [6.978, 9.927, 20.68], [9.931, 4.597, 15.39], [0.315, 1.173, 21.153], [4.365, 4.948, 15.251], [5.571, 4.672, 21.161], [2.572, 4.474, 17.426], [2.981, 2.923, 22.257], [1.684, 4.679, 22.636], [9.257, 0.644, 15.291], [6.984, 6.417, 20.678], [8.599, 6.435, 17.0], [10.026, 7.975, 17.112], [4.454, 2.923, 20.867], [4.453, 9.926, 20.875], [9.706, 6.427, 20.87], [1.682, 1.173, 22.626], [9.379, 4.679, 22.686], [1.774, 10.043, 18.517], [5.999, 9.883, 16.982], [8.234, 6.424, 22.263], [5.57, 1.176, 21.164], [9.377, 1.169, 22.681], [8.233, 2.924, 22.268], [3.751, 9.785, 18.266], [1.729, 2.927, 20.673], [4.593, 0.888, 17.141], [4.484, 4.839, 17.222], [6.985, 2.924, 20.682], [0.556, 1.13, 19.004], [9.705, 2.927, 20.878], [0.198, 9.927, 17.219], [9.816, 1.241, 17.37], [9.699, 9.924, 20.865], [6.938, 8.173, 22.632], [9.617, 4.733, 17.337], [1.729, 9.92, 20.672], [1.734, 6.423, 20.673], [6.994, 2.92, 18.51], [7.179, 6.506, 18.535], [4.124, 1.178, 22.685], [3.661, 9.309, 14.175], [2.981, 6.422, 22.261], [5.673, 4.665, 18.967], [7.068, 9.871, 18.656], [1.828, 6.099, 18.542], [2.943, 8.824, 15.994], [0.344, 4.774, 18.993], [1.281, 0.215, 14.736], [0.32, 4.678, 21.158], [5.941, 6.462, 16.913], [1.686, 8.175, 22.63], [5.41, 2.84, 17.03], [0.928, 8.104, 18.84], [8.233, 9.923, 22.262], [6.935, 1.178, 22.64], [4.581, 8.253, 17.0], [5.871, 8.132, 19.022], [4.126, 4.669, 22.68], [0.319, 8.177, 21.155], [5.567, 8.175, 21.161], [5.182, 8.242, 14.94], [8.21, 1.044, 18.563], [8.43, 8.408, 18.417], [9.948, 8.554, 15.247], [0.718, 6.334, 16.88], [8.105, 4.672, 18.752], [6.362, 6.211, 14.573], [6.86, 10.048, 12.105], [8.54, 2.934, 17.012], [1.605, 4.593, 15.171], [0.548, 2.407, 16.207], [8.742, 2.891, 14.549], [4.519, 0.673, 15.126], [5.006, 2.781, 14.108], [6.879, 4.086, 14.66], [5.728, 1.181, 18.999]]}, "structure_after_r2SCAN": {"cell_angstrom": [10.5, 10.5, 28.0], "elements": "O Si Si O O Si Si O O Si O O O O O O Si Si O O O O O Si O O O O O Si O O Si Si Si O O O O O Si O Si O O Si O Si O O O O O O Si Si Si O Si O Si O O O O O Si Si Si O O O O O Hf O O O O O Hf O Hf O Hf O O O O Hf O O O O O Hf O Hf Hf O Hf O O Hf Hf O O O O Hf O O Hf O O Hf Hf O Hf Hf O Hf Hf O O O Hf O O O O Hf O Hf O O Hf Hf O O O O O O La O O Dy O Dy O La O O", "tags": "1000100101101101111100110000111110100111001011001001100111001011001001112222122121212212112222211222212112121122122112121111112121122112221111111111111111", "positions_angstrom": [[0.962, 3.536, 10.777], [0.858, 0.258, 6.701], [0.683, 7.931, 6.353], [0.767, 7.976, 7.983], [10.105, 3.221, 13.032], [5.648, 7.048, 6.607], [1.409, 3.101, 6.766], [4.312, 5.667, 12.445], [6.904, 7.275, 5.555], [1.407, 1.232, 15.44], [0.931, 0.49, 11.668], [8.52, 2.298, 8.228], [2.101, 0.758, 16.855], [6.866, 1.881, 12.93], [2.857, 6.079, 8.073], [3.392, 10.344, 12.392], [2.656, 6.215, 12.345], [7.302, 0.952, 11.719], [9.822, 9.32, 12.846], [2.175, 9.283, 10.157], [10.346, 3.455, 6.508], [1.143, 9.414, 5.819], [2.252, 2.291, 14.586], [10.07, 10.174, 11.498], [4.306, 6.373, 5.952], [8.108, 4.556, 7.007], [7.948, 8.412, 7.64], [8.141, 2.042, 5.755], [8.084, 7.775, 11.234], [7.792, 2.714, 9.616], [9.582, 5.463, 11.6], [2.383, 6.283, 10.721], [5.377, 6.223, 11.349], [8.178, 8.204, 6.019], [6.74, 8.696, 11.134], [1.36, 10.481, 8.224], [1.685, 6.778, 5.825], [2.805, 1.522, 10.361], [6.452, 9.241, 9.648], [2.566, 7.677, 12.972], [8.206, 0.493, 6.309], [6.148, 6.028, 7.756], [10.083, 3.853, 11.566], [6.993, 0.261, 7.404], [1.765, 5.14, 13.071], [2.423, 0.104, 11.14], [1.627, 2.932, 8.353], [8.802, 3.104, 6.832], [10.104, 9.357, 10.063], [5.395, 8.51, 7.337], [6.852, 3.969, 9.258], [8.88, 3.231, 10.668], [4.821, 6.092, 9.866], [9.749, 0.4, 6.823], [2.838, 5.842, 6.479], [2.154, 2.925, 9.871], [8.294, 6.179, 10.946], [6.864, 5.571, 11.612], [6.639, 9.308, 8.072], [1.596, 1.596, 6.133], [9.882, 9.676, 14.431], [2.412, 4.269, 6.193], [5.532, 7.792, 11.709], [6.856, 1.569, 10.275], [9.667, 7.594, 5.83], [8.064, 9.692, 5.314], [3.294, 5.616, 9.562], [0.899, 9.18, 9.074], [7.376, 5.182, 8.324], [8.323, 6.03, 9.328], [8.892, 0.758, 11.511], [3.354, 4.02, 9.823], [4.003, 6.052, 20.676], [3.673, 7.802, 22.487], [2.525, 9.552, 22.062], [6.482, 4.302, 22.441], [3.188, 6.344, 17.796], [8.926, 7.805, 22.485], [6.525, 9.556, 20.482], [9.445, 4.365, 15.215], [-0.139, 0.802, 20.955], [4.038, 4.567, 15.066], [5.118, 4.301, 20.963], [2.094, 4.147, 17.151], [2.528, 2.552, 22.059], [1.23, 4.308, 22.438], [8.882, 0.328, 15.06], [6.531, 6.046, 20.48], [8.109, 6.107, 16.79], [9.556, 7.641, 16.92], [4.001, 2.552, 20.668], [3.999, 9.555, 20.677], [9.252, 6.056, 20.672], [1.228, 0.802, 22.428], [8.926, 4.308, 22.488], [1.331, 9.672, 18.314], [5.546, 9.541, 16.842], [7.781, 6.052, 22.065], [5.116, 0.804, 20.966], [8.924, 0.798, 22.483], [7.779, 2.553, 22.07], [3.308, 9.464, 18.16], [1.275, 2.556, 20.475], [4.148, 0.548, 17.032], [4.018, 4.482, 17.022], [6.531, 2.553, 20.483], [0.112, 0.766, 18.799], [9.251, 2.556, 20.679], [-0.247, 9.583, 17.003], [9.403, 0.906, 17.169], [9.245, 9.552, 20.666], [6.484, 7.802, 22.433], [9.167, 4.413, 17.152], [1.275, 9.549, 20.474], [1.28, 6.052, 20.475], [6.554, 2.581, 18.308], [6.728, 6.157, 18.359], [3.67, 0.807, 22.487], [3.314, 9.091, 14.131], [2.528, 6.051, 22.063], [5.215, 4.284, 18.778], [6.649, 9.525, 18.476], [1.362, 5.742, 18.324], [2.522, 8.562, 15.922], [-0.1, 4.409, 18.795], [0.929, -0.126, 14.609], [-0.134, 4.306, 20.96], [5.473, 6.106, 16.782], [1.232, 7.804, 22.432], [4.977, 2.495, 16.846], [0.456, 7.75, 18.645], [7.779, 9.552, 22.064], [6.482, 0.806, 22.442], [4.151, 7.902, 16.897], [5.416, 7.782, 18.835], [3.672, 4.298, 22.482], [-0.135, 7.806, 20.957], [5.114, 7.804, 20.963], [4.754, 7.908, 14.864], [7.779, 0.685, 18.324], [7.981, 8.048, 18.248], [9.48, 8.224, 15.047], [0.237, 6.016, 16.694], [7.654, 4.328, 18.56], [6.104, 5.901, 14.518], [6.734, 9.98, 12.07], [8.138, 2.594, 16.819], [1.096, 4.21, 14.817], [0.108, 2.098, 15.963], [8.452, 2.607, 14.391], [4.171, 0.376, 15.037], [4.691, 2.468, 14.035], [6.591, 3.794, 14.616], [5.304, 0.84, 18.824]]}, "notes_on_the_results": {"known_limit": "Where our DFT code holds a lanthanide's 4f shell in the core, it uses pslibrary's PAW files with an added f projector. That projector was set by agreement with VASP, so a repeat in VASP isn't wholly independent. "}, "run_times": ["melt and quench of 2 cells with the learned potential PET-MAD, 64 runs (154 atoms): 1,974 to 5,751 s each on 4 vCPUs (AMD EPYC, Intel Xeon).", "r²SCAN relaxation in our DFT code, 128 runs (154 atoms): 101 to 719 s each on 16 vCPUs (AMD EPYC, Intel Xeon).", "HSE06 single point in our DFT code, 4 runs (154 atoms): 476 to 935 s each on 16 vCPUs (AMD EPYC, Intel Xeon)."]}